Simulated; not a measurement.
{"title": "Selective deposition: Ru(tmm)(CO)₃ [tricarbonyl(trimethylenemethane)ruthenium] on a layer of the inhibitor Hacac [acetylacetone (enol)] on Cu₂O(100) with 5.6 bridging OH per nm² (a model of copper's native oxide)", "layer": {"each_molecule_binds_by": "Hacac + OH* → C₅H₇O₂* + H₂O", "molecules_in_the_full_cell": 4, "molecules_per_nm2": 2.8, "note": "The layer is taken as given here, whether or not it would form and last at a process's temperature."}, "notation": "A star marks what is bound to the surface, and an inhibitor's group is written as its formula in square brackets.", "series": [{"series": "Selective deposition: Ru(tmm)(CO)₃ [tricarbonyl(trimethylenemethane)ruthenium] on a layer of Hacac [acetylacetone (enol)] on each surface", "what_changes": "the surface"}, {"series": "Selective deposition: each precursor on a layer of Hacac [acetylacetone (enol)] on Cu₂O(100) with 5.6 bridging OH per nm² (a model of copper's native oxide)", "what_changes": "the precursor"}, {"series": "Selective deposition: Ru(tmm)(CO)₃ [tricarbonyl(trimethylenemethane)ruthenium] on a layer of each inhibitor on Cu₂O(100) with 5.6 bridging OH per nm² (a model of copper's native oxide)", "what_changes": "the inhibitor"}], "method": {"slab": "The slab was cut from the bulk crystal, with 4 planes of Cu, and an H on each outer O of both sides, so that every Cu is Cu(I) with two bonds. The whole slab was relaxed, and its lower half then held. Three anneals of 1.5 ps from 550 K in r²SCAN+rVV10 found no lower form. Learned potentials proposed the layer's packing. For this record DFT relaxed all but the 56 held atoms of the slab's 168 (Cu₆₄C₂₀H₄₀O₄₄), in a periodic cell of 11.96 by 11.96 Å at 90° (1.43 nm²) that is 32.5 Å high. Those atoms and that height are the full layer's.", "dft": "Plane-wave PAW DFT in our DFT code, with a cutoff of 540 eV (around which the plane waves fade out), the Γ point alone, Gaussian smearing of 0.01 eV and a dipole correction. Each gas is one molecule in a box, at the same cutoff. Structures were converged on r²SCAN+rVV10's own forces, to 0.05 eV/Å, or at worst 0.1, unless a doubt says otherwise, by our optimiser, in which a learned potential only chooses the next point. Each energy is then a single point with a search for lower electronic states, magnetic ones included. The values in HSE06-D3(BJ), optB88-vdW and rev-vdW-DF2 are such single points on r²SCAN+rVV10's structures, and not those methods' own minima or saddles. VASP 6.6.1 repeated r²SCAN+rVV10's single points, with its own PAW datasets and a cutoff of 600 eV.", "search": "The structures were proposed by the potential PET-MAD (PET-MAD-S 1.6, learned from r²SCAN without spin), with D3(BJ) added. For binding, the whole precursor was dropped on the layer from up to 30 starts, and the lowest were briefly annealed with the layer. A reaction's own start counts as bound too, unless the potential's way in to it has a hump that would hinder it. A lower start behind such a hump is noted, or listed as a reaction if it binds by over 1.8 eV. Each search's energies count from the lowest, in DFT, of a few forms of the layer alone, among them any lower one that it had itself made. These reactions were searched, unless a note says otherwise: the sort that is fastest on the clean face and up to two others, at the roomiest places that the layer leaves, and the likeliest of a few sorts of attack on the inhibitor. For each, the precursor was lowered into the layer from up to 30 starts, held with its bonds half made, and annealed. The lowest structures were climbed to saddles, or scanned along those bonds. Where the top was low, the precursor was also drawn back out by stages, to look for a higher point on its way in. DFT then converged the best path's top and its products, but didn't follow the path between them. A saddle has a negative curvature in DFT along the reacting bonds, and may have soft unstable motions besides. Where none was reached, the top is a structure that springs held, without the springs' energy, which can lie above or below the true saddle. Where the way in has a top too, the values are for the one whose free energy at 500 K is estimated to be higher, and each rate takes whichever is higher by its own method and temperature. A second learned potential also annealed some of the best structures, and its structure is used where DFT found that clearly lower. A lower pose or path, or another reaction altogether, may exist.", "warnings": "The optimiser's points go through the program's interface for dynamics, which can warn of a trajectory's energy whenever the search jumps to an unrelated structure. A real change of electronic state at a given structure shows against its single point, and is then listed as a doubt.", "states": "All of these are r²SCAN+rVV10's, unless a key names another method. An atom's number is its place in the cell, and a bonded neighbour is any atom within about 1.3 times the sum of the covalent radii, which at a saddle can be a mere contact. Energies count from the surface before the step, with any arriving gas far away. A slab's gap and edges are those of the whole thin slab at its k-points, surface states and underside included, so they aren't the material's own. The dipole is the whole cell's, and is positive where its positive end is on top. The room above a site is the mean distance to the inhibitors' nearest heavy atom from points 1.5, 3 and 4.5 Å above it, each counted up to 6 Å. Positions are those of the precursor and the atoms that hold it, with the vacuum along +z.", "rates": "Rates are by transition-state theory, from each named method's energies on r²SCAN+rVV10's structures, with a value for each temperature. The spread is the range of the methods' logarithms. rev-vdW-DF2 and optB88-vdW are close kin, so their agreement shows little. Gases are ideal, with their translation, rigid rotation, symmetry number and spin. Vibrations from the clean face are r²SCAN+rVV10's harmonic ones for the same sort of state without the inhibitor, so they leave out any entropy that crowding takes. Estimated vibrations come from a rule of ours, which turns a gas's rigid motions into soft vibrations and is fitted to calculated ones, so their prefactors are only typical ones. On 919 calculated states, most of them outside that fit, it misses the free energy's thermal part by 12% on average (about 13-fold in a rate at 280 °C), and by far more with bulky ligands, so it's shifted to match a like calculated state where there is one. For a bulky precursor that is bonded or reacting on an insulator's layer, that shift instead comes from fits of ours to how tightly its structure is held, made on about 4,000 calculated states. With each face left out in turn, they miss those states' thermal part by 5% on average (about threefold in a rate at 250 °C). They're less sure in the most crowded states, and at a top that is no saddle. Every site is taken to cover 0.2 nm², to match the calculated one, to ignore its neighbours and to trap each molecule that strikes it while it's empty. Desorption follows from that by detailed balance. “At once” marks a constant over kT/h, about 10¹³ s⁻¹, where this theory fails and no spread is given. A reaction's rate is how fast an unreacted site is converted for good, if that were its only reaction. A product can fall back until its by-product leaves, or until a further step uses it up, which is assumed to take a second. Only the time that a site spends unreacted is counted, so a rate can exceed that step's. The rate includes the wait for a molecule, so it can't exceed the collisions, and methods that all reach that limit may still differ on the barrier. Tunnelling, other conformers and a weakly bound molecule's free gliding are left out, so the spread isn't the whole error. These are single steps on an ideal face, and not rates of growth."}, "known_errors": ["This method's transition states missed our check against measurements: r²SCAN+rVV10 put 18 of 19, mostly of small molecules on silicon and metals, lower against the gas than experiments do, and was off by 0.38 eV on average (76% of their mean size, or 3.7 decades in a rate at 250 °C), and rev-vdW-DF2 by 0.30 eV (59%). A second check judged r²SCAN+rVV10's mean errors by pass marks that we fixed beforehand. Its measurements are mostly of small molecules, and its desorptions mostly of weakly bound ones, near 200 K. The 55 free-energy barriers to desorption from metals were 22% off, mostly too high, which passes, but is no better than guessing one value for all (rev-vdW-DF2 was 30% off, mostly too low, and misses). Without Au and Ag r²SCAN+rVV10's error is 32%, which would miss. The 31 on bare oxides and graphite were 18% off, which passes (rev-vdW-DF2 was 29% off, and misses). The 20 prefactors of desorption were 1.5 decades off, mostly too high, which only just passes, but is no better than guessing one value for all. The 16 free-energy barriers to a first reaction on metals were 26% off, mostly too low, which misses (rev-vdW-DF2 was 26% off, mostly too low, and misses). The 14 free-energy barriers to a layer's decomposition on metals were 51% off, mostly too high, which misses, and is no better than guessing one value for all (rev-vdW-DF2 was 50% off, and misses). The worst was four times too high, in a perfect layer that left its fragments no free site, and 3 more layers gave no value. The 10 chances that a precursor reacts at a collision were 4.2 decades off, too high in 8, which misses, and is no better than guessing one value for all (rev-vdW-DF2 was 4.0 decades off, too high in 8, and misses). About half of those references are our estimates from the dose that saturates a face, whereas the calculation is for its best site. The 12 chances that H₂ or CH₄ reacts at a collision with a metal were 1.6 decades off, too high in 12, which passes (rev-vdW-DF2 was 1.0 decades off, too high in 10, and passes). The 43 full layers' densities were 27% off, which misses. On metals the outcome was right for 42 of 43 molecules that react on heating, and 18 of 27 that leave whole, which misses. Another 5 of its slowest cases hadn't ended. No rate was checked for a precursor of Mo, Ru or Hf, on a native oxide, or for any precursor on a layer.", "The layer is one packing in a small periodic cell, on an ideal slab, and a missing molecule repeats in every cell. A real layer has a range of gaps, and boundaries and dirt, and can spread aside to make room. A co-reactant can also change it, as by hydrolysing a silane's remaining ligands. So these numbers don't say whether a real film grows. No barrier in a layer has been checked against a measurement.", "Forty cases on layers were searched again, from another seed and with twice the effort. In r²SCAN+rVV10, 76 bound states moved by 0.06 eV on average (5% of the binding), and three were lower by 0.2 to 0.9 eV. 126 reactions' tops moved by 0.15 eV (13% of their mean distance from the gas's level): 12 were lower by 0.2 to 1.3 eV, and 14 higher by 0.2 to 1.0. So the fastest rate at 250 °C moved over a hundredfold on 17 of 75 faces. Both searches share their potentials and their rules for sites, and can miss the same path.", "Outside the rates, energies are electronic ones, extrapolated to no smearing, with no zero-point, thermal or entropy terms and no spin–orbit coupling. They hold for this slab and coverage, and the slab's size wasn't varied for this case.", "These are calculated steps on ideal slabs, and no forecast of whether or where a film grows, even where the methods agree. A rule that we built on such steps called 22 of 50 published cases of selective deposition rightly (44%), where always saying “no selectivity” gets 25."], "doubts": ["A real native oxide is disordered, can have Cu(II) at its top, and has the metal beneath it. This slab has none of those, and no Cu that lacks a bond."], "on_the_full_layer": {"the_layer_alone": {"room_above_the_roomiest_site_Å": 2.8, "gap_eV": {"r²SCAN+rVV10": 1.07, "HSE06-D3(BJ)": 2.16}, "band_edges_from_the_vacuum_eV": {"r²SCAN+rVV10": {"highest_filled": -2.98, "lowest_empty": -1.91}, "HSE06-D3(BJ)": {"highest_filled": -3.66, "lowest_empty": -1.49}}, "dipole_e_Å": 0.93}, "binding": {"value": {"quantity": "adsorption energy of the whole precursor, which is negative where it binds", "eV": {"r²SCAN+rVV10": -0.42, "HSE06-D3(BJ)": -0.44, "optB88-vdW": -0.56, "rev-vdW-DF2": -0.35, "r²SCAN+rVV10 in VASP": -0.43}, "agreement": "The slab's 4 methods with dispersion agree on the sign, and span 0.21 eV, or 50% of r²SCAN+rVV10's value."}, "held_by": "no bond or hydrogen bond, going by distances", "shortest_distances_Å": {"its C to an inhibitor's H": 2.62}, "height_of_its_Ru_above_the_undisturbed_layer's_highest_heavy_atom_Å": 2.8, "bader_charge_of_the_bound_molecule_e": -0.01}, "reactions": [{"sort": "loss of its CO to the gas", "equation": "Ru(tmm)(CO)₃ → Ru(tmm)(CO)₂* + CO"}, {"sort": "addition of the face's O–H to its tmm ligand and its Ru", "equation": "O–H* + Ru(tmm)(CO)₃ → O–Ru(CO)₃(tmm·H)*"}, {"sort": "an attack at a lone pair of the inhibitor's O", "equation": "[C₅H₇O₂]* + Ru(tmm)(CO)₃ → [C₅H₇O₂]Ru(tmm)(CO)₂* + CO"}], "not_searched": ["The clean face's reaction Ru(tmm)(CO)₃ → C₇H₅O₃Ru* + H*, by C–H scission wasn't searched here."], "rates": {"celsius": [150, 250, 350], "gas_pressure_Pa": 10, "log10_collisions_with_a_site_per_second": [4.2, 4.2, 4.1], "the_whole_molecule": {"vibrations": "estimated", "entropy_of_adsorption_J_per_mol_K_at_250_C_and_1_bar": -184, "desorption": {"log10_rate_constant_per_second": {"r²SCAN+rVV10": ["at once", "at once", "at once"], "rev-vdW-DF2": ["at once", "at once", "at once"], "optB88-vdW": [12.2, "at once", "at once"], "HSE06-D3(BJ)": ["at once", "at once", "at once"]}}, "log10_share_of_sites_taken_if_it_did_not_react": {"r²SCAN+rVV10": [-9.6, -10.4, -10.9], "rev-vdW-DF2": [-10.5, -11.1, -11.5], "optB88-vdW": [-8.0, -9.1, -9.8], "HSE06-D3(BJ)": [-9.4, -10.2, -10.7], "spread": [2.5, 2.0, 1.7]}}, "reactions": [{"equation": "Ru(tmm)(CO)₃ → Ru(tmm)(CO)₂* + CO"}, {"equation": "O–H* + Ru(tmm)(CO)₃ → O–Ru(CO)₃(tmm·H)*"}, {"equation": "[C₅H₇O₂]* + Ru(tmm)(CO)₃ → [C₅H₇O₂]Ru(tmm)(CO)₂* + CO, where the inhibitor's group is in square brackets", "vibrations": "estimated", "over_its_transition_state_from_the_bound_molecule": {"log10_prefactor_per_second_at_250_C": 13.4, "arrhenius_activation_energy_eV_at_250_C": {"r²SCAN+rVV10": 2.16, "rev-vdW-DF2": 2.13, "optB88-vdW": 2.12, "HSE06-D3(BJ)": 2.23}, "log10_rate_constant_per_second": {"r²SCAN+rVV10": [-12.4, -7.4, -4.1], "rev-vdW-DF2": [-12.0, -7.1, -3.8], "optB88-vdW": [-11.8, -7.0, -3.7], "HSE06-D3(BJ)": [-13.1, -8.0, -4.6], "spread": [1.3, 1.0, 0.9]}}, "log10_reverse_rate_constant_per_second": {"r²SCAN+rVV10": [3.1, 4.8, 6.0], "rev-vdW-DF2": [3.6, 5.3, 6.4], "optB88-vdW": [3.1, 4.8, 6.0], "HSE06-D3(BJ)": [2.3, 4.2, 5.4], "spread": [1.3, 1.1, 1.0]}, "desorption_of_its_by_product": "at once", "log10_chance_that_a_colliding_molecule_reacts_before_it_leaves": {"r²SCAN+rVV10": [-26.2, -22.0, -19.1], "rev-vdW-DF2": [-26.7, -22.4, -19.4], "optB88-vdW": [-24.1, -20.3, -17.7], "HSE06-D3(BJ)": [-26.7, -22.4, -19.5], "spread": [2.6, 2.1, 1.8]}, "log10_rate_per_site_per_second_if_it_were_the_only_reaction": {"r²SCAN+rVV10": [-22.0, -17.8, -15.0], "rev-vdW-DF2": [-22.4, -18.2, -15.3], "optB88-vdW": [-19.9, -16.1, -13.5], "HSE06-D3(BJ)": [-22.5, -18.2, -15.3], "spread": [2.6, 2.1, 1.8]}}]}}, "on_the_layer_with_one_molecule_missing": {"the_layer_alone": {"room_above_the_roomiest_site_Å": 3.2, "gap_eV": {"r²SCAN+rVV10": 1.06, "HSE06-D3(BJ)": 2.21}, "band_edges_from_the_vacuum_eV": {"r²SCAN+rVV10": {"highest_filled": -3.28, "lowest_empty": -2.22}, "HSE06-D3(BJ)": {"highest_filled": -3.95, "lowest_empty": -1.74}}, "dipole_e_Å": 0.69}, "binding": {"value": {"quantity": "adsorption energy of the whole precursor, which is negative where it binds", "eV": {"r²SCAN+rVV10": -0.64, "HSE06-D3(BJ)": -0.71, "optB88-vdW": -0.8, "rev-vdW-DF2": -0.52, "r²SCAN+rVV10 in VASP": -0.65}, "agreement": "The slab's 4 methods with dispersion agree on the sign, and span 0.28 eV, or 44% of r²SCAN+rVV10's value."}, "held_by": "no bond or hydrogen bond, going by distances", "shortest_distances_Å": {"its C to an inhibitor's H": 2.54}, "height_of_its_Ru_above_the_undisturbed_layer's_highest_heavy_atom_Å": 1.0, "bader_charge_of_the_bound_molecule_e": -0.03}, "reactions": [{"sort": "loss of its CO to the gas", "equation": "Ru(tmm)(CO)₃ → Ru(tmm)(CO)₂* + CO"}, {"sort": "addition of the face's O–H to its tmm ligand and its Ru", "equation": "O–H* + Ru(tmm)(CO)₃ → O–Ru(CO)₃(tmm·H)*"}, {"sort": "an attack at a lone pair of the inhibitor's O", "equation": "[C₅H₇O₂]* + Ru(tmm)(CO)₃ → [C₅H₇O₂]Ru(tmm)(CO)₂* + CO"}], "not_searched": ["The clean face's reaction Ru(tmm)(CO)₃ → C₇H₅O₃Ru* + H*, by C–H scission wasn't searched here."], "rates": {"celsius": [150, 250, 350], "gas_pressure_Pa": 10, "log10_collisions_with_a_site_per_second": [4.2, 4.2, 4.1], "the_whole_molecule": {"vibrations": "estimated", "entropy_of_adsorption_J_per_mol_K_at_250_C_and_1_bar": -184, "desorption": {"log10_prefactor_per_second_at_250_C": 17.6, "arrhenius_activation_energy_eV_at_250_C": {"r²SCAN+rVV10": 0.53, "optB88-vdW": 0.69, "HSE06-D3(BJ)": 0.59}, "log10_rate_constant_per_second": {"r²SCAN+rVV10": [11.2, 12.5, "at once"], "rev-vdW-DF2": [12.7, "at once", "at once"], "optB88-vdW": [9.3, 10.9, 12.0], "HSE06-D3(BJ)": [10.5, 11.8, 12.7], "spread": [3.4, null, null]}}, "log10_share_of_sites_taken_if_it_did_not_react": {"r²SCAN+rVV10": [-7.0, -8.3, -9.1], "rev-vdW-DF2": [-8.5, -9.5, -10.1], "optB88-vdW": [-5.1, -6.7, -7.8], "HSE06-D3(BJ)": [-6.2, -7.7, -8.6], "spread": [3.4, 2.8, 2.3]}}, "reactions": [{"equation": "Ru(tmm)(CO)₃ → Ru(tmm)(CO)₂* + CO"}, {"equation": "O–H* + Ru(tmm)(CO)₃ → O–Ru(CO)₃(tmm·H)*"}, {"equation": "[C₅H₇O₂]* + Ru(tmm)(CO)₃ → [C₅H₇O₂]Ru(tmm)(CO)₂* + CO, where the inhibitor's group is in square brackets", "vibrations": "estimated", "over_its_transition_state_from_the_bound_molecule": {"log10_prefactor_per_second_at_250_C": 12.9, "log10_rate_constant_per_second": {"r²SCAN+rVV10": [-12.3, -7.5, -4.2], "rev-vdW-DF2": [-13.9, -8.8, -5.3], "optB88-vdW": [-13.1, -8.1, -4.7], "HSE06-D3(BJ)": [-15.1, -9.8, -6.2], "spread": [2.8, 2.3, 2.0]}}, "log10_rate_per_site_per_second_if_it_were_the_only_reaction": {"r²SCAN+rVV10": [-19.3, -15.8, -13.3], "rev-vdW-DF2": [-22.4, -18.3, -15.4], "optB88-vdW": [-18.2, -14.8, -12.6], "HSE06-D3(BJ)": [-21.4, -17.5, -14.8], "spread": [4.2, 3.5, 2.8]}}]}}, "run_times": ["annealing of the layer with the learned potential PET-MAD and D3(BJ), 2 runs (156 to 168 atoms): 405 to 625 s each on 16 vCPUs (AMD EPYC, Intel Xeon).", "search for the precursor's poses on the layer with the learned potential PET-MAD and D3(BJ), 2 runs (173 to 185 atoms): 806 to 1,003 s each on 16 vCPUs (AMD EPYC).", "search for the precursor's reaction in the layer with the learned potential PET-MAD and D3(BJ), 6 runs (173 to 185 atoms): 2,535 to 3,863 s each on 16 vCPUs (AMD EPYC, Intel Xeon).", "r²SCAN+rVV10 relaxation of a molecule in our DFT code, with the learned potential PET-MAD choosing the steps, 2 runs (2 to 17 atoms): 14 to 42 s each on 8 vCPUs (AMD EPYC).", "r²SCAN+rVV10 single point of a molecule in our DFT code, with a search for lower electronic states, 2 runs (2 to 17 atoms): 18 to 45 s each on 8 vCPUs (AMD EPYC).", "r²SCAN+rVV10 relaxation in our DFT code, with the learned potential PET-MAD choosing the steps, 30 runs (156 to 185 atoms): 39 to 2,680 s each on 16 vCPUs (AMD EPYC, Intel Xeon).", "anneals by molecular dynamics, and relaxations with a learned potential, and not DFT, 10 runs (173 to 185 atoms): 68 to 209 s each on one shared H100.", "r²SCAN+rVV10 single point in our DFT code, with a search for lower electronic states, 24 runs (156 to 185 atoms): 258 to 2,085 s each on 16 vCPUs (AMD EPYC, Intel Xeon).", "r²SCAN+rVV10 held relaxation in our DFT code, with the learned potential PET-MAD choosing the steps, 2 runs (185 atoms): 115 to 139 s each on 16 vCPUs (AMD EPYC).", "r²SCAN+rVV10 search for a saddle in our DFT code, with the learned potential PET-MAD choosing the steps, 10 runs (173 to 185 atoms): 238 to 2,023 s each on 16 vCPUs (AMD EPYC, Intel Xeon).", "rev-vdW-DF2 single point in our DFT code, with a search for lower electronic states, 6 runs (156 to 185 atoms): 88 to 278 s each on 16 vCPUs (AMD EPYC, Intel Xeon).", "optB88-vdW single point in our DFT code, with a search for lower electronic states, 6 runs (156 to 185 atoms): 74 to 297 s each on 16 vCPUs (AMD EPYC, Intel Xeon).", "HSE06-D3(BJ) single point in our DFT code, with a search for lower electronic states, 5 runs (156 to 185 atoms): 750 to 1,485 s each on 16 vCPUs (AMD EPYC, Intel Xeon).", "rev-vdW-DF2 single point of a molecule in our DFT code, with a search for lower electronic states, 2 runs (2 to 17 atoms): 12 to 36 s each on 8 vCPUs (AMD EPYC).", "optB88-vdW single point of a molecule in our DFT code, with a search for lower electronic states, 2 runs (2 to 17 atoms): 10 to 38 s each on 8 vCPUs (AMD EPYC).", "HSE06-D3(BJ) single point of a molecule in our DFT code, with a search for lower electronic states (17 atoms): 16 s on one H200.", "HSE06-D3(BJ) single point of a molecule in our DFT code, with a search for lower electronic states (2 atoms): 11 s on 8 vCPUs (AMD EPYC).", "rev-vdW-DF2 single points on 9 structures in our DFT code, with a search for lower electronic states, 2 runs (173 to 185 atoms): 2,534 to 3,934 s each on 16 vCPUs (Intel Xeon).", "optB88-vdW single points on 9 structures in our DFT code, with a search for lower electronic states, 2 runs (173 to 185 atoms): 854 to 2,241 s each on 16 vCPUs (AMD EPYC, Intel Xeon).", "HSE06-D3(BJ) single points on 9 structures in our DFT code, with a search for lower electronic states, 2 runs (173 to 185 atoms): 7,764 to 25,487 s each on 16 vCPUs (AMD EPYC, Intel Xeon).", "HSE06-D3(BJ) single point in our DFT code, with a search for lower electronic states (156 atoms): 26 s on one H200."]}